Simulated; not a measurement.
{"series": "HfF3* → HfF2* + F*, on the clean faces of conductors", "what_changes": "the face", "about": "These values are gathered from the members' own records, and the series may have further members that aren't given here. A pair of members is compared in the methods that have both. The methods disagree on it if two put it in opposite orders, each by more than any stated margin, and it's otherwise too close to tell if one is within that margin. Signs are counted likewise. A percentage is null where the mean size is within the margin. Agreement between methods doesn't show that they're right.", "quantities": [{"quantity": "the reaction's energy, in eV", "methods_and_checks": ["Plane-wave PAW DFT. rev-vdW-DF2 made the structures and vibrations, from starts that learned potentials proposed, and r²SCAN+rVV10, optB88-vdW and RPBE are single points on those structures. optB88-vdW is close kin to rev-vdW-DF2, so their agreement shows little, and RPBE has no dispersion, so it binds large fragments too weakly. A star marks what is adsorbed. Each fragment is alone in its cell on a clean face, where a film that grows is crowded and rough. Energies are electronic, with no zero-point energy unless they say so. Against 9 binding energies of H, O and small molecules on Ru, Rh and Ir, derived from measurements, the mean absolute error was 0.33 eV (29% of the mean size) in rev-vdW-DF2, 0.49 (43%) in r²SCAN+rVV10, 0.33 (29%) in optB88-vdW and 0.29 (25%) in RPBE. In rev-vdW-DF2, all of them were too strong. RPBE's error is mostly that of NH₃ and two alkanes, which it binds too weakly or not at all. In rev-vdW-DF2, 7 differences between them of over 0.2 eV (0.61 on average) were 25% off, and 100% had the right sign. So rev-vdW-DF2 missed our pass mark (0.2 eV and 25%, with differences under 50% off and 85% right in sign). Trends between faces are barely tested. No measured case had a halogen, a precursor or a large ligand, or was on Mo or a compound. In all 26 whole reactions that were checked against tabulated enthalpies (of metal halides, carbonyls and RuO₄), all four methods put the way from the gaseous precursor to the film too far uphill, by a mean 1.6 to 1.9 eV a molecule (47% to 57% of the mean size). Their spread doesn't show this error, and how it's shared among the steps is unknown."], "members": [{"member": "HfN(100)", "rev-vdW-DF2": 0.22, "r²SCAN+rVV10": 0.23, "optB88-vdW": 0.19, "RPBE": 0.28}, {"member": "HfSi(210)", "rev-vdW-DF2": 0.71, "r²SCAN+rVV10": 0.85, "optB88-vdW": 0.7, "RPBE": 0.82}], "agreement": {"margin": 0.05, "all methods but RPBE": {"on_each_member's_sign": {"agree": 2, "disagree": 0}, "on_each_pair's_order": {"agree": 1, "disagree": 0}}, "all methods": {"on_each_member's_sign": {"agree": 2, "disagree": 0}, "on_each_pair's_order": {"agree": 1, "disagree": 0}}, "r²SCAN+rVV10 against rev-vdW-DF2": {"on_each_member's_sign": {"agree": 2, "disagree": 0}, "on_each_pair's_order": {"agree": 1, "disagree": 0}, "mean_difference": 0.075, "mean_absolute_difference_as_percent_of_the_mean_size": 16.1, "mean_absolute_difference_in_changes_between_members_as_percent_of_their_mean_size": 26.5}, "optB88-vdW against rev-vdW-DF2": {"on_each_member's_sign": {"agree": 2, "disagree": 0}, "on_each_pair's_order": {"agree": 1, "disagree": 0}, "mean_difference": -0.02, "mean_absolute_difference_as_percent_of_the_mean_size": 4.3, "mean_absolute_difference_in_changes_between_members_as_percent_of_their_mean_size": 4.1}, "RPBE against rev-vdW-DF2": {"on_each_member's_sign": {"agree": 2, "disagree": 0}, "on_each_pair's_order": {"agree": 1, "disagree": 0}, "mean_difference": 0.085, "mean_absolute_difference_as_percent_of_the_mean_size": 18.3, "mean_absolute_difference_in_changes_between_members_as_percent_of_their_mean_size": 10.2}}}, {"quantity": "the barrier, as the rise from the reactants to the highest of them, the top and the products, in eV", "methods_and_checks": ["Plane-wave PAW DFT. rev-vdW-DF2 made the structures and vibrations, from starts that learned potentials proposed, and r²SCAN+rVV10, optB88-vdW and RPBE are single points on those structures. optB88-vdW is close kin to rev-vdW-DF2, so their agreement shows little, and RPBE has no dispersion, so it binds large fragments too weakly. A star marks what is adsorbed. Each fragment is alone in its cell on a clean face, where a film that grows is crowded and rough. Energies are electronic, with no zero-point energy unless they say so. Against 15 barriers of small molecules on Ru, Rh, Ir and NiAl, derived from measurements (three are those of functionals that match molecular beams, one of them RPBE), the mean absolute error was 0.41 eV (46% of the mean size) in rev-vdW-DF2, 0.50 (55%) in r²SCAN+rVV10, 0.35 (39%) in optB88-vdW and 0.16 (18%) in RPBE. On average rev-vdW-DF2 put the 7 from the gas 0.56 eV (77%) too low, the 5 splittings on the surface 0.29 eV (31%) too low and the 3 recombinations 0.28 eV (22%) too high. In rev-vdW-DF2, 29 differences between them of over 0.2 eV (0.87 on average) were 58% off, and 86% had the right sign. So rev-vdW-DF2 missed our pass mark (0.2 eV and 25%, with differences under 50% off and 85% right in sign). RPBE met it. Trends between faces are barely tested. No measured case had a halogen, a precursor or a large ligand, or was on Mo or a silicide. In all 26 whole reactions that were checked against tabulated enthalpies (of metal halides, carbonyls and RuO₄), all four methods put the way from the gaseous precursor to the film too far uphill, by a mean 1.6 to 1.9 eV a molecule (47% to 57% of the mean size). Their spread doesn't show this error, and how it's shared among the steps is unknown."], "members": [{"member": "HfN(100)", "rev-vdW-DF2": 1.02, "r²SCAN+rVV10": 1.08, "optB88-vdW": 0.99, "RPBE": 1.2}, {"member": "HfSi(210)", "rev-vdW-DF2": 1.2, "r²SCAN+rVV10": 1.37, "optB88-vdW": 1.14, "RPBE": 1.15}], "agreement": {"margin": 0.05, "all methods but RPBE": {"on_each_member's_sign": {"agree": 2, "disagree": 0}, "on_each_pair's_order": {"agree": 1, "disagree": 0}}, "all methods": {"on_each_member's_sign": {"agree": 2, "disagree": 0}, "on_each_pair's_order": {"agree": 0, "disagree": 0, "too_close_to_tell": 1}}, "r²SCAN+rVV10 against rev-vdW-DF2": {"on_each_member's_sign": {"agree": 2, "disagree": 0}, "on_each_pair's_order": {"agree": 1, "disagree": 0}, "mean_difference": 0.115, "mean_absolute_difference_as_percent_of_the_mean_size": 10.4, "mean_absolute_difference_in_changes_between_members_as_percent_of_their_mean_size": 61.1}, "optB88-vdW against rev-vdW-DF2": {"on_each_member's_sign": {"agree": 2, "disagree": 0}, "on_each_pair's_order": {"agree": 1, "disagree": 0}, "mean_difference": -0.045, "mean_absolute_difference_as_percent_of_the_mean_size": 4.1, "mean_absolute_difference_in_changes_between_members_as_percent_of_their_mean_size": 16.7}, "RPBE against rev-vdW-DF2": {"on_each_member's_sign": {"agree": 2, "disagree": 0}, "on_each_pair's_order": {"agree": 0, "disagree": 0, "too_close_to_tell": 1}, "mean_difference": 0.065, "mean_absolute_difference_as_percent_of_the_mean_size": 10.4, "mean_absolute_difference_in_changes_between_members_as_percent_of_their_mean_size": 127.8}}}]}